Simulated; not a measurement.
{"formula": "CdIn4Sb4Se", "space_group": "R3m", "property": "quasiparticle band gap", "method": {"name": "G₀W₀ from HSE06 with the DFT code's correction for the incomplete basis, without phonons or spin–orbit coupling", "program": "The DFT code, with the basis correction from", "known_error": "In our tests on 2 compounds of Cd, G₀W₀ from HSE06 with the basis correction and the self-energy's diagonal alone missed 2 measured band gaps by 0.3 eV on average (by 42% in the median) and by 0.6 at worst, and was always too wide. Spin–orbit coupling was included in 1 of those tests. In our tests on six crystals whose gaps in r²SCAN are too narrow to start from, with an extrapolated basis, G₀W₀ from HSE06 without spin–orbit coupling was 0.1 to 0.5 eV wider than the measured gap."}, "notes": ["Spin–orbit coupling on In and Sb can narrow the gap by tenths of an eV or more where their p or d states form a band edge, above all a degenerate one."], "values": {"band_gap_eV": 0.35, "gap_type": "direct", "valence_top_at": "Γ", "conduction_bottom_at": "Γ", "least_direct_gap_eV": 0.35, "numerical_error_eV": 0.25, "quasiparticle_weight_at_valence_top": 0.74, "quasiparticle_weight_at_conduction_bottom": 0.76, "gap_between_the_same_states_in_HSE06_eV": 0.32, "gap_between_the_same_states_with_bare_exchange_eV": 4.4, "band_gap_with_spin_orbit_eV": null}, "structure": {"cell": {"a": 4.57, "c": 55.59}, "sites": [["Cd", "3a", 0, 0, 0], ["In", "3a", 0, 0, 0.1983], ["In", "3a", 0, 0, 0.3957], ["In", "3a", 0, 0, 0.5997], ["In", "3a", 0, 0, 0.7968], ["Sb", "3a", 0, 0, 0.1473], ["Sb", "3a", 0, 0, 0.5487], ["Sb", "3a", 0, 0, 0.7458], ["Sb", "3a", 0, 0, 0.9501], ["Se", "3a", 0, 0, 0.3484]], "relaxed_in": "r²SCAN+rVV10", "starting_structure": "a calculated one, made by putting other elements into a structure from the Materials Project or the Crystallography Open Database and relaxing it with the learned potential PET-OMat"}, "ground_state": {"method": "r²SCAN+rVV10", "program": "dft", "energy_above_hull_meV_per_atom": 18, "band_gap_eV": 0.05, "band_gap_with_spin_orbit_eV": 0.0, "magnetic_order": "none"}, "notes_on_the_results": {"notes": ["On 49 k-points, with the screening and the empty bands cut off at 100 eV, G₀W₀'s gap is an unconverged 0.41 eV between the final edge states. Extrapolating the mesh, from 25 and 49 points, changes that by +0.01 eV. The DFT code's own correction for the incomplete basis, taken from two further runs on that finer mesh, one without it and one with it and with the program's own choice of bands and screening cutoff, changes it by −0.08 eV. The numerical error is about ±0.25 eV, mostly from the basis. The basis's share of that error isn't measured for this crystal, but is taken as 40% of the correction, and at least 0.25 eV.", "The compact d levels of Cd converge very slowly with the basis in GW, so where they form a band edge, the gap rests on the DFT code's correction for that basis, and may be off by a few tenths of an eV. Its accuracy isn't established for Cd, where the error may be larger.", "Spin–orbit coupling leaves r²SCAN with little or no gap, so its effect isn't estimated.", "The gap with spin–orbit coupling isn't given. The coupling's effect is taken from r²SCAN's band edges, and without a hybrid the crystal has hardly any gap.", "As is usual, this G₀W₀ takes only the self-energy's diagonal, and linearises the quasiparticle equation. The weights Z are from the runs without the basis correction.", "The DFT code gives the quasiparticle levels and their correction for the basis, and our own scripts extrapolate them in k-points and interpolate them onto a denser mesh of k-points."]}, "run_times": {"this_property": ["G₀W₀@HSE06 quasiparticle energies with their ground state (10 atoms, 25 k-points, 835 bands, 100 eV screening cutoff): 73 s on 16 vCPUs (AMD EPYC).", "G₀W₀@HSE06 quasiparticle energies with their ground state (10 atoms, 49 k-points, 835 bands, 100 eV screening cutoff): 80 s on 60 vCPUs (Intel Xeon).", "r²SCAN+rVV10 single point with band energies (10 atoms, 169 k-points, bands at 7 k-points): 12 s on 4 vCPUs (Intel Xeon 6975P-C).", "G₀W₀@HSE06 quasiparticle energies without the basis correction, with their ground state (10 atoms, 49 k-points, 835 bands, 100 eV screening cutoff): 9.5 min on 4 vCPUs (Intel Xeon).", "G₀W₀@HSE06 quasiparticle energies with the basis correction, with their ground state (10 atoms, 49 k-points, 492 bands, 100 eV screening cutoff): 7.3 min on 4 vCPUs (Intel Xeon).", "r²SCAN single point, 2 runs (10 atoms): 6 s (25 k-points) and 20 s (289 k-points) on 4 vCPUs (AMD EPYC).", "r²SCAN single point with band energies (10 atoms, 169 k-points, bands at 88 k-points): 12 s on 16 vCPUs (AMD EPYC).", "r²SCAN single point with band energies, 2 runs (10 atoms, 169 k-points, bands at 3 k-points): 14 s each on 4 vCPUs (AMD EPYC).", "r²SCAN+SOC single point with band energies (10 atoms, 100 k-points, with a search for the band edges over many further k-points): 57 s on 16 vCPUs (AMD EPYC).", "r²SCAN single point with band energies (10 atoms, 169 k-points, bands at 2 k-points): 16 s on 4 vCPUs (AMD EPYC).", "Together these used 3.2 vCPU-hours."]}}